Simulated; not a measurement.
{"formula": "C2H18N8O8P2", "space_group": "P-1", "property": "band gap under pressure", "method": {"name": "r²SCAN+rVV10, from cells of slightly less and more volume with the shape and atoms relaxed, at 0 K", "program": "dft", "known_error": "In our tests of r²SCAN on nine mostly stiff crystals without moments, the gap's dE/d ln V was on average 1.0 eV from the measured one and its dE/dP 7 meV per GPa, though a soft crystal's error per GPa can be many times that."}, "notes": ["Its molecules, chains or layers are only weakly bound to one another, so the modulus, and any slope per GPa, is rough.", "The remaining notes are on the crystal's structure and ground state.", "The gap in r²SCAN+rVV10 is typically 20 to 30% too narrow, by our tests."], "caution": "Some of these results are doubtful; see the notes after them.", "structure": {"cell": {"a": 6.736, "b": 6.649, "c": 7.363, "alpha": 84.74, "beta": 80.24, "gamma": 81.77}, "sites": [["C", "2i", 0.0567, 0.2425, 0.4457], ["H", "1a", 0, 0, 0], ["H", "1d", 0.5, 0, 0], ["H", "2i", 0.0752, 0.2329, 0.7211], ["H", "2i", 0.0888, 0.2382, 0.1655], ["H", "2i", 0.22, 0.7055, 0.6319], ["H", "2i", 0.221, 0.7159, 0.3945], ["H", "2i", 0.3142, 0.2156, 0.26], ["H", "2i", 0.4119, 0.3314, 0.6163], ["H", "2i", 0.4132, 0.086, 0.6369], ["H", "2i", 0.444, 0.488, 0.8447], ["P", "2i", 0.2874, 0.7487, 0.9995], ["O", "2i", 0.0572, 0.8239, 0.0336], ["O", "2i", 0.3086, 0.5829, 0.8544], ["O", "2i", 0.3624, 0.6537, 0.1741], ["O", "2i", 0.4071, 0.9213, 0.9067], ["N", "2i", 0.1536, 0.2425, 0.5897], ["N", "2i", 0.1608, 0.2318, 0.2765], ["N", "2i", 0.1454, 0.7494, 0.5231], ["N", "2i", 0.3668, 0.2147, 0.5606]], "relaxed_in": "r²SCAN+rVV10", "starting_structure": "a calculated one from the Materials Project"}, "values": {"gap_slope_with_pressure_meV_per_GPa": 45.9, "gap_slope_with_log_volume_eV": -0.63, "least_direct_gap_slope_with_log_volume_eV": -1.43, "hydrostatic_bulk_modulus_GPa": 13.7}, "ground_state": {"method": "r²SCAN+rVV10", "program": "dft", "energy_above_hull_meV_per_atom": 96, "band_gap_eV": 5.57, "magnetic_order": "none"}, "notes_on_the_results": {"notes": ["With 2% less and more volume (steps of 0.02 in ln V), and the shape and atoms relaxed, the pressure changes by +0.30 and −0.25 GPa, which is a bulk modulus of 13.7 GPa. Each 1% of volume changes a by 0.13%, b by 0.72% and c by 0.16%, and the angles too.", "The r²SCAN+rVV10 gap changes by +13 meV when squeezed and by −12 meV when stretched, so dE/d ln V is −0.63 eV and dE/dP is 45.9 meV per GPa.", "The least direct gap changes by +27 meV when squeezed and by −30 meV when stretched, so its dE/d ln V is −1.43 eV and its dE/dP is 104.5 meV per GPa.", "A slope of under 1 eV in the volume is within the method's error, so even its sign is unsure."]}, "run_times": {"this_property": ["r²SCAN+rVV10 relaxation in a fixed cell, 11 runs (38 atoms, 140 k-points): from 24 s (2 steps) to 74 s (9 steps) on 16 vCPUs (AMD EPYC), summing to 9.4 min.", "r²SCAN+rVV10 single point with band energies, 3 runs (38 atoms, 36 k-points, bands at 37 k-points): 10 s each on 16 vCPUs (AMD EPYC), summing to 30 s.", "Together these used 2.6 vCPU-hours."]}}